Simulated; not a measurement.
{"material": "amorphous SiO₂/largely crystalline HfO₂ with an oxide layer of In", "family": "dipole layers between amorphous silica and largely crystalline hafnia", "design": {"dopant": "In", "codopant": null, "share": 50}, "added_cations_1e14_per_cm2": {"In": 7.26}, "method": "Learned potentials made this structure. NEP89 quenched the two films, and PET-MAD relaxed them, and then, with every mass set to 25 u, melted the middle of the stack at 5000 K, held it at 3200 K for 4.5 ps, cooled it to 1400 K in 9 ps and then to 100 K, and relaxed it. r²SCAN at 500 eV (PAW, Γ point, dipole correction) then relaxed it for up to 12 steps, towards 0.12 eV/Å. Atoms tagged 0 stayed where the potentials put them, and those tagged 2 moved as one body. The undoped stacks' and crystalline oxides' values were calculated beforehand in the DFT code, with the same PAW files. A threshold shift is the vacuum step of a blank, which is the same stack with a layer of HfO₂, less this stack's.", "check_against_measurements": "This method missed its check: for six elements, differences between mean shifts were 0.32 V off, where 0.25 was allowed and predicting no change gives 0.44. That supports a large change's direction, and not its size. The other quantities are unchecked. No measured shift was compared for In.", "limits": "There is no silicon channel, gate metal or fixed charge, and the layer was put at the interface by hand. The potentials have no explicit long-range electrostatics. PET-MAD's energies favour large dipoles more than r²SCAN's do, so it probably exaggerates differences between layers. The slab's free faces can set its gap. The melt's height is fixed by an assumed volume for each oxide, which the added thickness mostly repeats.", "note": "This is one small glass. Its step scatters from glass to glass by 0.6 to 1.2 V, depending on the layer, so only the mean of many is a prediction. A state's shares are as the DFT code divides it among the atoms, and another division would give other shares.", "zero_of_the_shifts": "The blank only adds HfO₂ to HfO₂, which should shift nothing, yet its vacuum step lies 0.26 ± 0.05 V from that of the stack with no layer, for an unknown cause. So the zero of these shifts is unsure by about that much, and those from the blank were mostly more negative than the measured ones. This layer's mean shift is negative from the blank and positive from the stack with no layer, so the calculation doesn't show which way it moves a threshold.", "threshold_shift_of_all_cells_V": {"mean": -0.026, "standard_error": 0.066, "cells": 124, "mean_from_the_stack_with_no_layer": 0.25}, "r2SCAN": {"vacuum_step_hafnia_less_silica_eV": -1.824, "slab_gap_eV": 2.445, "highest_filled_state_shares": {"O": 0.95, "Si": 0.0, "Hf": 0.02, "In": 0.03}, "lowest_empty_state_shares": {"O": 0.48, "Si": 0.0, "Hf": 0.12, "In": 0.4}, "threshold_shift_V": -0.12, "largest_force_left_eV_per_angstrom": 0.087, "dopants": {"In": {"effective_coordination_number": 4.66, "oxygen_bond_angstrom": 2.123, "share_of_its_oxygens_on_Si": 0.57, "share_of_its_oxygens_on_Hf": 0.53}}, "Si_O_Si_bridges": 40, "oxygens_on_one_Si": 16, "O_O_bonds": 0}, "structure_from_the_learned_potentials": {"cell_angstrom": [10.5, 10.5, 29.0], "elements": "O O O O O Si Si O Si Si Si Si O O O O O O Si O O O Si O Si Si O Si Si O O O O O O Si O O O O Si O O O O Si Si Si O O O Si Si Si O O O O O O O Si O O O Si O O Si Si O O Hf Hf O Hf Hf O Hf O O O O O Hf O O O O Hf O O Hf Hf Hf Hf Hf O Hf O O Hf Hf O O O O O O O O Hf O O Hf O Hf O O O O O Hf O O Hf O O O O O Hf O O O O Hf O Hf O O O Hf O O O O O In O O In O In O In In In In O O O In O", "tags": "11100010101011010011110001001100010111001110101101010011110111000111000021212112221112111112212111112221211122222222222121111112212221112112122211111111111111111111", "positions_angstrom": [[7.336, 0.46, 10.03], [0.924, 8.175, 9.35], [6.216, 9.471, 15.318], [3.056, 2.138, 5.373], [9.836, 2.84, 7.666], [6.588, 8.017, 8.623], [7.309, 4.137, 12.754], [6.633, 6.939, 7.419], [2.542, 8.229, 9.297], [5.746, 5.693, 6.931], [4.895, 2.77, 11.502], [9.728, 3.36, 6.112], [9.495, 9.591, 10.477], [8.077, 7.654, 12.632], [7.892, 8.933, 8.468], [1.915, 3.494, 9.85], [4.562, 0.267, 6.541], [6.863, 2.815, 7.606], [7.805, 6.894, 11.192], [2.398, 0.755, 11.322], [7.65, 0.373, 12.65], [6.667, 7.296, 10.093], [1.737, 2.535, 6.207], [1.404, 1.349, 7.283], [3.181, 6.99, 6.786], [0.988, 4.825, 9.967], [0.522, 5.616, 8.615], [4.098, 9.515, 7.407], [10.304, 8.205, 10.534], [0.618, 8.008, 11.948], [2.936, 9.624, 8.559], [5.341, 8.984, 8.296], [10.031, 4.957, 6.237], [1.411, 0.986, 14.997], [1.696, 6.51, 6.385], [1.679, 2.114, 10.793], [3.005, 8.163, 10.901], [10.361, 4.918, 13.239], [3.284, 7.019, 8.421], [5.412, 4.876, 8.292], [4.077, 5.788, 16.768], [0.505, 1.505, 9.796], [5.848, 3.562, 12.537], [1.871, 3.975, 6.975], [4.104, 1.865, 14.387], [6.883, 3.196, 6.011], [10.038, 3.768, 12.164], [0.553, 10.301, 15.635], [3.531, 8.483, 6.284], [0.78, 2.64, 12.199], [0.426, 2.668, 5.251], [2.023, 7.149, 11.875], [5.512, 3.273, 8.406], [0.095, 1.511, 8.239], [9.232, 6.996, 10.399], [8.56, 3.139, 12.428], [1.788, 5.863, 10.933], [10.104, 4.337, 10.658], [6.562, 4.777, 5.882], [5.287, 1.198, 11.69], [5.715, 9.314, 11.597], [8.546, 10.159, 9.275], [9.449, 0.382, 8.141], [4.343, 6.039, 6.206], [8.344, 2.953, 5.404], [6.587, 0.168, 11.47], [5.374, 3.009, 9.974], [2.692, 6.908, 13.272], [0.892, 5.282, 7.077], [4.426, 1.811, 6.164], [4.299, 2.592, 7.587], [5.72, 2.302, 5.316], [7.402, 1.859, 23.319], [0.322, 0.096, 19.246], [2.149, 0.716, 23.738], [4.059, 7.362, 19.73], [3.901, 1.866, 23.318], [7.363, 3.607, 18.173], [0.322, 7.042, 19.791], [2.146, 5.969, 23.746], [0.398, 3.119, 21.74], [9.149, 8.409, 23.688], [3.109, 3.438, 17.672], [4.657, 7.266, 16.212], [3.925, 0.138, 19.188], [5.653, 0.716, 23.742], [2.538, 6.14, 16.301], [7.509, 5.386, 11.724], [1.638, 1.731, 19.076], [4.899, 0.594, 15.551], [9.469, 1.726, 19.528], [0.396, 5.645, 21.932], [3.896, 7.119, 23.316], [0.942, 4.961, 16.599], [9.149, 9.777, 22.209], [6.589, 7.8, 16.474], [7.385, 5.429, 19.206], [5.729, 9.815, 20.075], [0.287, 3.422, 19.463], [9.055, 4.387, 20.131], [9.146, 5.967, 23.749], [0.398, 1.862, 23.319], [5.65, 9.78, 22.213], [6.119, 7.085, 19.61], [5.648, 5.972, 23.745], [3.997, 8.781, 18.448], [8.716, 6.975, 19.669], [5.08, 1.888, 19.427], [7.401, 0.394, 21.921], [5.648, 3.158, 23.693], [9.15, 3.154, 23.701], [2.148, 9.783, 22.21], [2.145, 8.41, 23.682], [0.398, 8.371, 21.729], [7.399, 7.116, 23.318], [0.398, 0.398, 21.923], [9.148, 4.526, 22.226], [7.408, 3.117, 21.74], [5.645, 8.412, 23.688], [2.158, 9.984, 20.088], [3.899, 8.371, 21.73], [1.699, 3.537, 15.38], [3.95, 3.67, 19.436], [2.136, 4.165, 20.175], [8.133, 7.669, 15.212], [1.913, 2.034, 16.914], [0.263, 8.517, 18.465], [7.403, 8.366, 21.732], [3.898, 5.644, 21.933], [4.838, 4.664, 15.974], [3.902, 0.397, 21.926], [5.649, 4.532, 22.224], [2.15, 3.157, 23.693], [7.79, 8.834, 17.689], [7.476, 4.659, 14.309], [3.615, 0.664, 17.205], [0.397, 7.118, 23.315], [6.371, 1.763, 16.018], [7.455, 8.642, 19.657], [9.147, 0.711, 23.739], [9.118, 9.733, 20.142], [7.401, 5.643, 21.932], [2.146, 4.53, 22.222], [3.9, 3.119, 21.736], [0.468, 5.469, 18.547], [0.525, 0.336, 17.217], [3.354, 3.06, 11.845], [1.182, 8.793, 15.673], [6.635, 3.764, 16.196], [0.257, 3.2, 17.434], [5.734, 4.485, 20.135], [2.376, 2.583, 13.691], [9.513, 9.949, 15.27], [3.829, 10.0, 12.128], [7.137, 6.0, 17.258], [8.99, 6.173, 14.056], [7.879, 9.429, 13.98], [9.739, 8.13, 16.672], [7.355, 2.233, 19.707], [2.217, 6.948, 20.179], [3.743, 9.672, 14.176], [4.116, 5.714, 18.416], [2.965, 7.95, 15.007], [10.14, 6.211, 15.851]]}, "structure_after_r2SCAN": {"cell_angstrom": [10.5, 10.5, 29.0], "elements": "O O O O O Si Si O Si Si Si Si O O O O O O Si O O O Si O Si Si O Si Si O O O O O O Si O O O O Si O O O O Si Si Si O O O Si Si Si O O O O O O O Si O O O Si O O Si Si O O Hf Hf O Hf Hf O Hf O O O O O Hf O O O O Hf O O Hf Hf Hf Hf Hf O Hf O O Hf Hf O O O O O O O O Hf O O Hf O Hf O O O O O Hf O O Hf O O O O O Hf O O O O Hf O Hf O O O Hf O O O O O In O O In O In O In In In In O O O In O", "tags": "11100010101011010011110001001100010111001110101101010011110111000111000021212112221112111112212111112221211122222222222121111112212221112112122211111111111111111111", "positions_angstrom": [[7.35, 0.513, 9.978], [0.919, 8.177, 9.32], [6.277, 9.557, 15.207], [3.056, 2.138, 5.373], [9.836, 2.84, 7.666], [6.588, 8.017, 8.623], [7.379, 4.151, 12.719], [6.633, 6.939, 7.419], [2.533, 8.23, 9.278], [5.746, 5.693, 6.931], [4.948, 2.816, 11.495], [9.728, 3.36, 6.112], [9.488, 9.586, 10.467], [8.117, 7.697, 12.53], [7.892, 8.933, 8.468], [1.925, 3.486, 9.809], [4.562, 0.267, 6.541], [6.863, 2.815, 7.606], [7.82, 6.89, 11.128], [2.493, 0.831, 11.196], [7.665, 0.462, 12.584], [6.647, 7.279, 10.076], [1.737, 2.535, 6.207], [1.404, 1.349, 7.283], [3.181, 6.99, 6.786], [1.011, 4.825, 9.951], [0.522, 5.616, 8.615], [4.098, 9.515, 7.407], [10.289, 8.192, 10.493], [0.595, 7.967, 11.909], [2.936, 9.624, 8.559], [5.341, 8.984, 8.296], [10.031, 4.957, 6.237], [1.475, 1.134, 14.844], [1.696, 6.51, 6.385], [1.655, 2.118, 10.731], [2.991, 8.185, 10.88], [10.401, 4.902, 13.233], [3.284, 7.019, 8.421], [5.412, 4.876, 8.292], [4.174, 5.867, 16.616], [0.459, 1.509, 9.798], [5.922, 3.573, 12.531], [1.871, 3.975, 6.975], [4.161, 1.977, 14.331], [6.883, 3.196, 6.011], [10.078, 3.765, 12.148], [0.623, 10.446, 15.483], [3.531, 8.483, 6.284], [0.821, 2.644, 12.152], [0.426, 2.668, 5.251], [2.026, 7.152, 11.846], [5.512, 3.273, 8.406], [0.095, 1.511, 8.239], [9.227, 6.989, 10.304], [8.606, 3.13, 12.392], [1.829, 5.855, 10.91], [10.132, 4.355, 10.652], [6.562, 4.777, 5.882], [5.295, 1.231, 11.671], [5.759, 9.355, 11.518], [8.544, 10.165, 9.262], [9.449, 0.382, 8.141], [4.343, 6.039, 6.206], [8.344, 2.953, 5.404], [6.601, 0.226, 11.414], [5.443, 3.014, 9.972], [2.696, 6.937, 13.243], [0.892, 5.282, 7.077], [4.426, 1.811, 6.164], [4.299, 2.592, 7.587], [5.72, 2.302, 5.316], [7.55, 2.006, 23.149], [0.447, 0.244, 19.08], [2.297, 0.862, 23.569], [4.202, 7.492, 19.562], [4.049, 2.012, 23.149], [7.508, 3.731, 18.023], [0.465, 7.198, 19.622], [2.294, 6.116, 23.577], [0.546, 3.265, 21.57], [9.297, 8.555, 23.518], [3.227, 3.563, 17.53], [4.757, 7.333, 16.044], [4.064, 0.267, 19.026], [5.801, 0.862, 23.572], [2.627, 6.242, 16.209], [7.564, 5.389, 11.681], [1.747, 1.869, 18.917], [4.982, 0.686, 15.434], [9.611, 1.87, 19.382], [0.544, 5.791, 21.762], [4.044, 7.266, 23.146], [1.007, 5.094, 16.438], [9.297, 9.923, 22.04], [6.662, 7.916, 16.374], [7.526, 5.564, 19.048], [5.892, 9.974, 19.909], [0.428, 3.571, 19.302], [9.194, 4.53, 19.97], [9.294, 6.114, 23.579], [0.546, 2.008, 23.15], [5.798, 9.927, 22.044], [6.263, 7.225, 19.454], [5.796, 6.118, 23.576], [4.205, 8.909, 18.269], [8.859, 7.113, 19.496], [5.188, 2.023, 19.253], [7.549, 0.54, 21.751], [5.796, 3.304, 23.524], [9.297, 3.3, 23.532], [2.296, 9.929, 22.04], [2.293, 8.557, 23.512], [0.546, 8.517, 21.559], [7.547, 7.263, 23.149], [0.546, 0.544, 21.754], [9.296, 4.673, 22.057], [7.556, 3.263, 21.57], [5.793, 8.558, 23.518], [2.308, 10.116, 19.915], [4.047, 8.518, 21.56], [1.818, 3.681, 15.268], [4.087, 3.809, 19.274], [2.279, 4.308, 20.011], [8.179, 7.761, 15.094], [2.023, 2.167, 16.765], [0.396, 8.663, 18.301], [7.551, 8.512, 21.562], [4.045, 5.79, 21.763], [4.932, 4.744, 15.815], [4.05, 0.544, 21.756], [5.796, 4.678, 22.054], [2.298, 3.303, 23.524], [7.915, 8.974, 17.536], [7.576, 4.705, 14.254], [3.696, 0.784, 17.07], [0.545, 7.265, 23.146], [6.453, 1.829, 15.957], [7.6, 8.785, 19.496], [9.295, 0.857, 23.57], [9.256, 9.873, 19.978], [7.548, 5.79, 21.762], [2.294, 4.676, 22.053], [4.048, 3.266, 21.567], [0.588, 5.614, 18.392], [0.589, 0.497, 17.058], [3.43, 3.187, 11.81], [1.273, 8.948, 15.554], [6.712, 3.831, 16.08], [0.367, 3.336, 17.287], [5.881, 4.622, 19.972], [2.46, 2.719, 13.596], [9.594, 10.062, 15.102], [3.855, 10.023, 12.023], [7.26, 6.121, 17.115], [9.043, 6.256, 13.942], [7.934, 9.495, 13.868], [9.831, 8.276, 16.519], [7.505, 2.364, 19.552], [2.361, 7.083, 20.01], [3.805, 9.757, 14.064], [4.266, 5.834, 18.265], [3.039, 8.053, 14.922], [10.244, 6.379, 15.685]]}, "run_times": ["melt and quench of 2 cells with the learned potential PET-MAD, 64 runs (164 atoms): 2,241 to 4,167 s each on 4 vCPUs (AMD EPYC, Intel Xeon).", "r²SCAN relaxation, 127 runs (164 atoms): 98 to 1,196 s each on 16 vCPUs (AMD EPYC, Intel Xeon).", "HSE06 single point, 4 runs (164 atoms): 420 to 508 s each on 16 vCPUs (AMD EPYC)."]}